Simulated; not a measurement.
{"formula": "CoSb2O6", "space_group": "P4_2/mnm", "property": "lattice thermal conductivity", "of": {"temperature_K": 600}, "method": {"name": "the phonons' Boltzmann equation with three-phonon, four-phonon and isotope scattering but none by spins, and wave-like tunnelling between branches, on forces from r²SCAN+U", "program": "The DFT code, phono3py 4.13 and FourPhonon 1.3, with our own scripts for the force constants", "known_error": "In our test of r²SCAN near 300 K on 44 crystals that are bonded in three dimensions, it lay typically 13% above single crystals' measured values and 50% above polycrystals', and one in ten was off by a factor of 2. None of those was a metal or a magnet, or held hydrogen."}, "notes": ["The crystal is taken as perfectly ordered, and any mixing of its elements on one kind of site, as in a solid solution, would usually lower the conductivity, and greatly if their masses differ widely.", "The conductivity is a mean over directions, for the perfect lattice as it is at 0 K, whether or not that survives to this temperature.", "The force constants were fitted to the forces in 34 randomly displaced supercells, with Born charges found by perturbation theory with PBEsol+U, on the crystal as relaxed in that, with a U of 3.32 eV on Co.", "The strongest bonds set the cubic forces' share, which says little of a loosely held atom.", "The carriers' medians are weighted by the heat that each mode carries, and that of the free path needn't be the product of the other two. These medians follow whichever modes still carry the heat, so more scattering can raise them.", "Branches are counted from the lowest at each wavevector.", "The phonons' mesh has 405 wavevectors, and a listed mode's share of the heat is that of all its equivalent wavevectors together. The modes nearest Γ also stand for the longer waves that the mesh misses, so their shares, and those of the lowest frequencies, depend on the mesh.", "Tunnelling between branches is in the conductivity, and is left out of the shares of the heat and of the medians.", "The grains' walls are taken to scatter every phonon. The values by axis within one grain have the bulk crystal's tunnelling.", "An element's sites are numbered in the order in which the structure lists them.", "The heat capacity and the diffusivity too are the vibrations' alone.", "Wavevectors q are in the reciprocal axes of the conventional cell.", "The values leave out spin–orbit coupling.", "The remaining notes are on the crystal's structure and ground state.", "In our tests on oxides, the gap in r²SCAN with a U missed measured ones by 0.5 eV on average, and was about as often too wide as too narrow.", "r²SCAN+U can choose the wrong magnetic order, or give one to a crystal that really has none."], "values": {"conductivity_W_per_m_K": 12, "conductivity_by_axis_W_per_m_K": {"a": 11, "b": 11, "c": 14}, "isotopically_pure_conductivity_W_per_m_K": 12, "conductivity_in_100_nm_grains_W_per_m_K": 8.2, "conductivity_by_axis_within_one_100_nm_grain_W_per_m_K": {"a": 8.0, "b": 8.0, "c": 8.7}, "frequency_below_which_heat_is_carried_in_100_nm_grains_cm-1": {"50%": 111, "90%": 249}, "percent_of_heat_by_the_lowest_three_branches_in_100_nm_grains": 56, "lattice_thermal_diffusivity_mm2_per_s": 3.6, "isochoric_heat_capacity_MJ_per_m3_K": 3.35, "heat_carriers": {"median_free_path_nm": 37, "median_speed_km_per_s": 3.7, "median_lifetime_ps": 8.8, "percent_of_heat_capacity_that_carries_half_the_heat": 1.2}, "frequency_below_which_heat_is_carried_cm-1": {"50%": 93, "90%": 213}, "percent_of_heat_by_frequency_cm-1": {"0 to 50": 19, "50 to 100": 37, "100 to 150": 25, "150 to 200": 8, "200 to 250": 5, "250 to 300": 3, "over 300": 4}, "percent_of_heat_by_branch": {"1": 28, "2": 19, "3": 19, "4": 6, "5": 7, "6": 1, "7 to 54": 19}, "modes_that_carry_the_most_heat": [{"branch": 3, "at": "q = (1/9, 0, 1/5)", "equivalent_wavevectors": 8, "frequency_cm-1": 76, "speed_km_per_s": 7.1, "lifetime_ps": 16, "percent_of_heat": 4.3}, {"branch": 3, "at": "q = (1/9, 0, 0)", "equivalent_wavevectors": 4, "frequency_cm-1": 49, "speed_km_per_s": 6.2, "lifetime_ps": 27, "percent_of_heat": 3.4}, {"branch": 1, "at": "q = (1/9, 0, 0)", "equivalent_wavevectors": 4, "frequency_cm-1": 30, "speed_km_per_s": 3.8, "lifetime_ps": 67, "percent_of_heat": 3.2}, {"branch": 3, "at": "q = (0, 0, 1/5)", "equivalent_wavevectors": 2, "frequency_cm-1": 57, "speed_km_per_s": 7.9, "lifetime_ps": 35, "percent_of_heat": 3.2}, {"branch": 1, "at": "q = (1/9, 0, 1/5)", "equivalent_wavevectors": 8, "frequency_cm-1": 40, "speed_km_per_s": 3.7, "lifetime_ps": 39, "percent_of_heat": 3.0}, {"branch": 5, "at": "q = (1/9, 0, 2/5)", "equivalent_wavevectors": 8, "frequency_cm-1": 122, "speed_km_per_s": 7.0, "lifetime_ps": 10, "percent_of_heat": 2.1}, {"branch": 2, "at": "q = (1/9, 0, 1/5)", "equivalent_wavevectors": 8, "frequency_cm-1": 50, "speed_km_per_s": 4.8, "lifetime_ps": 16, "percent_of_heat": 1.9}, {"branch": 1, "at": "q = (1/9, 1/9, 1/5)", "equivalent_wavevectors": 8, "frequency_cm-1": 40, "speed_km_per_s": 3.2, "lifetime_ps": 34, "percent_of_heat": 1.8}], "heat_capacity_weighted_anharmonic_linewidth_percent_of_frequency": 2.0, "cubic_forces_at_classical_thermal_displacements_percent_of_harmonic": 18, "four_phonon_percent_of_heat_carrying_phonons_scattering": 7, "tunnelling_percent_of_conductivity": 5}, "structure": {"cell": {"a": 4.671, "c": 9.327}, "sites": [["Co", "2a", 0, 0, 0], ["Sb", "4e", 0, 0, 0.3322], ["O", "4f", 0.3105, 0.3105, 0], ["O", "8j", 0.3011, 0.3011, 0.3266]], "relaxed_in": "r²SCAN+U (U = 2.3 eV on Co)", "starting_structure": "a measured one from the Crystallography Open Database"}, "ground_state": {"method": "r²SCAN+U", "program": "dft", "energy_above_hull_meV_per_atom": 0, "magnetic_order": "antiferromagnetic"}, "notes_on_the_results": {"notes": ["The forces are those of the antiferromagnetic state that was calculated, at 0 K. Its spins or orbitals then have less symmetry than the crystal, so the fit averages the force constants over their domains, and misses the harmonic forces by 0.7%. Heat that the spins carry is left out, and so is their scattering of phonons. That scattering would lower the lattice's part, above all where the spins are disordered. In our test at 300 K, MnF₂, MnO and MnTe, and NiO and Fe₂O₃ with a U, came out at 0.7 to 1.4 times their measured conductivities, but Cr₂O₃ at 3.4 times.", "The conductivity would be 7% higher without four-phonon scattering, and 1% higher in the relaxation-time approximation.", "Our own correction for the longest sound waves, which phono3py's mesh samples poorly, gives 12% of the conductivity.", "Tunnelling isn't calculated again for the mean values without four-phonon scattering, with one isotope of each element and in grains, but is held at 0.55 W/(m K).", "By the fitted force constants, the lowest optical mode at Γ is 108 cm⁻¹, moving the atoms mostly perpendicular to c, with 87% of its kinetic energy on Sb and 13% on O (11% on O2); and the lowest mode of the waves that double the cell, at Z, is 66 cm⁻¹, moving the atoms mostly perpendicular to c, with 64% of its kinetic energy on Sb, 21% on O (16% on O2) and 14% on Co.", "A separate calculation of its harmonic spectrum, by frozen waves, found no imaginary mode at its own wavevectors."]}, "run_times": {"this_property": ["Drawing of randomly displaced supercells: 3 s on 4 vCPUs (AMD EPYC).", "r²SCAN+U single point, 38 runs (spin-polarised): from 63 s (144 atoms, 4 k-points) to 6.9 min (180 atoms, 9 k-points) on 16 vCPUs, summing to 96 min.", "PBEsol+U single point, 2 runs (36 atoms, 24 k-points, spin-polarised): 34 to 46 s each on 4 vCPUs (AMD EPYC).", "PBEsol+U single point, 2 runs (36 atoms, spin-polarised): 28 s (90 k-points) and 31 s (96 k-points) on 16 vCPUs (AMD EPYC).", "PBEsol+U search for the lowest filling of the orbitals (36 atoms, 12 k-points, spin-polarised, light settings): 79 s on 4 vCPUs (AMD EPYC).", "PBEsol+U relaxation (36 atoms, 54 k-points, spin-polarised, 6 steps): 32 s on 16 vCPUs (AMD EPYC).", "PBEsol+U single point with band energies, 2 runs (36 atoms, 90 k-points, spin-polarised): 28 s (bands at 4 k-points) and 58 s (bands at 61 k-points) on 16 vCPUs (AMD EPYC).", "PBEsol+U DFPT permittivity and Born charges with their ground state (36 atoms, 90 k-points, 360-point k-mesh for the field's response in a reduced basis, spin-polarised): 17 min on 32 vCPUs (AMD EPYC).", "phono3py and FourPhonon, phonon Boltzmann transport with three-phonon scattering and randomly sampled four-phonon processes, after a fit of force constants to given forces (18 atoms, 405 three-phonon q-points): 2.2 min on 16 vCPUs (AMD EPYC).", "Together these used 36 vCPU-hours."]}}